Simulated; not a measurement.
{"formula": "SrAgAu2Al2", "space_group": "P-3m1", "property": "electric field gradients and quadrupole couplings", "method": {"name": "r²SCAN", "program": "dft", "known_error": "These runs use's own PAW data, which differ from the ground state's."}, "notes": ["The gradients are for atoms at rest. Vzz is the tensor's principal value of largest size. A coupling is the size of eQVzz/h, for the isotope's tabulated quadrupole moment Q (Stone, IAEA, INDC(NDS)-0833, 2021).", "Spin–orbit coupling is left out, which can move the gradients at and beside Au. In our tests it moved some heavy elements' by next to nothing, and Bi's in Bi₂Se₃ by over half."], "caution": "Some of these results are doubtful; see the notes after them.", "values": {"sites": {"Sr": {"Vzz_1e21_V_per_m2": -2.39, "asymmetry": 0.0, "isotope": "87Sr", "quadrupole_coupling_size_MHz": 17.6, "highest_NQR_line_MHz": 2.94}, "Ag": {"Vzz_1e21_V_per_m2": 2.94, "asymmetry": 0.0}, "Au": {"Vzz_1e21_V_per_m2": 5.42, "asymmetry": 0.0, "Vzz_axis": "along c (towards a neighbouring Al)", "isotope": "197Au", "quadrupole_coupling_size_MHz": 71.7, "highest_NQR_line_MHz": 35.9}, "Al": {"Vzz_1e21_V_per_m2": 1.65, "asymmetry": 0.0, "isotope": "27Al", "quadrupole_coupling_size_MHz": 5.85, "highest_NQR_line_MHz": 1.75}}}, "structure": {"cell": {"a": 4.42, "c": 7.506}, "sites": [["Sr", "1a", 0, 0, 0], ["Ag", "1b", 0, 0, 0.5], ["Au", "2d", "1/3", "2/3", 0.2953], ["Al", "2d", "1/3", "2/3", 0.661]], "relaxed_in": "r²SCAN", "starting_structure": "a calculated one from the Alexandria database"}, "ground_state": {"method": "r²SCAN", "program": "dft", "energy_above_hull_meV_per_atom": 29, "magnetic_order": "none"}, "notes_on_the_results": {"notes": ["At Au, a coarser mesh of k-points changes the gradient by 7%.", "By Löwdin's projections in the DFT code, Au's d orbitals hold 9.60 electrons, and dxy + dx²−y² − (dxz + dyz)/2 − dz² is −0.04, with z along the axis of Vzz. These counts move charge from anions to cations, so they compare only between sites with like neighbours, and to about 0.03 electron. A positive imbalance makes Vzz more positive, but uneven p orbitals, which aren't counted, often outweigh it.", "The gradient at Au is less sure than the known error says. Those of linear gold(I) were 11 to 38% too small, and those of square-planar gold(III) up to 1.9 mm/s off, most of all where the measured one is near zero.", "At Sr, Ag and Al, a coarser mesh of k-points may change the gradient by up to a quarter, or by 0.04 × 10²¹ V/m² where it is small."]}, "run_times": {"this_property": ["r²SCAN single point with electric field gradients (6 atoms, 3,600 k-points): 1.7 min on 4 vCPUs (Intel Xeon).", "r²SCAN single point with electric field gradients on a coarser k-mesh as a check (6 atoms, 1,944 k-points): 54 s on 4 vCPUs (Intel Xeon).", "r²SCAN single point (6 atoms, 847 k-points): 16 s on 4 vCPUs (AMD EPYC).", "Together these used 11 vCPU-minutes."]}}